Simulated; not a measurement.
{"formula": "SnS2", "space_group": "P-3m1", "property": "the electronic and static permittivities, Born charges and optical vibrations at Γ", "method": {"name": "the dielectric response, starting from the crystal as relaxed in PBE", "program": "our DFT code", "run_in": "PBE", "as_run": ["Our DFT code calculated the response to a field and the vibrations at Γ by perturbation theory in PBE, for the relaxed crystal. The k-mesh may be coarse for the vibrations. It wasn't refined further, since a small error in their forces would change the static permittivity by under 4%."], "by_quantity": ["birefringence: PBE, of the electrons alone, at long wavelengths; in size", "refractive index: PBE, of the electrons alone, at long wavelengths"], "in_general": "Perturbation theory gives the electronic permittivity and, except in most magnets, the Born charges. Where it can't take the ground state's functional, another stands in. Harmonic vibrations give the ions' part. Against measurements, r²SCAN's electronic permittivity was typically 5% off (HSE06's 2%), at worst 31% high or 66% low, and the top frequency 3%. Across 120 crystals, r²SCAN's static permittivity was typically 4% off below 20, and 21% above. Our DFT code gives the electrons' response and force constants. A repeat uses VASP. Our own scripts take slopes where runs give only forces or Berry phases, impose symmetry and sum rules, find the modes, and apply Gonze and Lee's formulas."}, "notes": ["Our DFT code calculated the response to a field and the vibrations at Γ by perturbation theory in PBE, for the relaxed crystal. The k-mesh may be coarse for the vibrations. It wasn't refined further, since a small error in their forces would change the static permittivity by under 4%."], "caution": "Some of these results are doubtful; see the notes after them.", "values": {"electronic_permittivity": 5.85, "static_permittivity": 12.0, "refractive_index": 2.419, "birefringence": 0.867, "lowest_optical_vibration_at_Γ_in_cm⁻¹": 188, "highest_vibration_at_Γ_without_the_longitudinal_shift_in_cm⁻¹": 335, "highest_vibration_at_Γ_with_the_longitudinal_shift_in_cm⁻¹": 343}, "structure": {"cell": {"a": 3.702, "c": 6.987}, "sites": [["Sn", "1a", 0, 0, 0], ["S", "2d", "1/3", "2/3", 0.2116]], "relaxed_in": "PBE", "starting_structure": "a measured one from the Crystallography Open Database"}, "notes_on_the_results": {"notes": ["Electronic permittivity ε∞, with the ions held: 7.15 in the plane of a and b and 3.26 along c, with a mean of 5.85. Well below the gap and above the vibrations, the mean gives a refractive index of 2.419, and the birefringence is 0.867, with the lower index for a field along c.", "Born charges in e, as means over directions: Sn +3.64 (principal values +1.12, +4.90 and +4.90), S −1.82 (principal values −2.45, −2.45 and −0.56).", "Static permittivity, with the ions free and the cell held: 16.3 in the plane of a and b and 3.42 along c, with a mean of 12.0. Of the 6.14 that the ions add to the mean, 6.09 comes from the vibration at 194 cm⁻¹ (kinetic energy 65% S and 35% Sn). The polar vibrations' mean frequency, weighted by what each adds and taken over inverse squares, is 194 cm⁻¹.", "Optical vibrations at Γ, without the longitudinal shift, in cm⁻¹: 188 (×2), 194* (×2), 295, 335*. Those marked * are infrared-active. The lowest one's kinetic energy is 100% S, and the highest one's 65% S and 35% Sn. With the field that a long polar wave brings, the highest frequency in any direction is 343 cm⁻¹."], "on_the_method": {"caveats": ["Its layers, chains or molecules are all but unbound in this functional, so its volume probably depends on where the relaxation stopped."]}}, "run_times": {"this_calculation": ["Our DFT code, PBE DFPT Γ-point phonons, permittivity and Born charges with their ground state (3 atoms, 243 k-points, 400-point k-mesh for the field's response in a reduced basis): 98 s on 4 vCPUs (Intel Xeon)."]}}